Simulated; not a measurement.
{"formula": "BaTe", "space_group": "Fm-3m", "property": "relaxed structure and ground state", "method": {"name": "r²SCAN", "program": "ABINIT 10.8.3", "in_general": "The crystal is relaxed with density functional theory in ABINIT, a plane-wave PAW code, using r²SCAN, a meta-GGA functional, with spin. DFT starts from a learned potential's guess (PET-MAD or PET-OMat) where that lies near the starting structure, and from the starting structure too where the guess goes far. A few collinear magnetic orders are tried wherever a moment survives, and the relaxation keeps the starting symmetry unless such an order lowers it. All this is at 0 K, for perfectly ordered crystals, without zero-point energy, spin–orbit coupling, a Hubbard U or long-range dispersion forces. ABINIT's PAW files are the JTH set, which was made with PBE.", "caveats": ["Spin–orbit coupling, which is left out, may narrow this gap. In our tests on 257 tellurides, pooled over methods from PBE and r²SCAN to hybrids and G₀W₀, it took 0.2 eV off the gap in the median, and up to 0.6."]}, "structure": {"cell": {"a": 7.082}, "sites": [["Ba", "4a", 0, 0, 0], ["Te", "4b", 0.5, 0.5, 0.5]], "relaxed_in": "r²SCAN", "starting_structure": "a measured one from the Crystallography Open Database", "before_relaxation": {"space_group": "Fm-3m", "cell": {"a": 6.986}, "sites": [["Ba", "4a", 0, 0, 0], ["Te", "4b", 0.5, 0.5, 0.5]]}}, "values": {"volume_Å3_per_atom": 44.4, "density_g_per_cm3": 4.95, "formation_energy_eV_per_atom": -2.097, "band_gap_eV": 1.93, "least_direct_gap_eV": 2.32, "magnetic_order": "none"}, "measured": ["Measured at an unlisted temperature: a = 6.986 Å (Wyckoff, Crystal Structures, volume 1, 1963; COD 9008602). The relaxed volume is 4.2% larger."], "notes_on_the_results": {"notes": ["Relaxed BaTe: space group Fm-3m, 2 atoms in the primitive cell, 44.40 Å³ per atom, 4.95 g/cm³", "Neighbours: Ba has 6 Te at 3.54 Å [BaTe₆ octahedron]. Te has 6 Ba at 3.54 Å.", "Formation energy: −2.097 eV per atom, from bcc Ba (space group Im-3m) and trigonal Te (space group P3_121).", "Magnetism: no moments survive from a start with parallel spins.", "Band gap (r²SCAN): 1.93 eV, indirect, from Γ to X. The least direct gap is 2.32 eV, at X. Spin–orbit coupling, which is left out, may narrow this gap. In our tests on 257 tellurides, pooled over methods from PBE and r²SCAN to hybrids and G₀W₀, it took 0.2 eV off the gap in the median, and up to 0.6."]}, "run_times": {"this_calculation": ["ABINIT, r²SCAN single point (2 atoms, 4×4×4 k-mesh, spin-polarised, light settings): 34 s on 16 vCPUs (AMD EPYC).", "The learned potential PET-OMat, finite-difference Hessian to precondition DFT's relaxation, 2 runs (2 atoms): 6 s each on 4 vCPUs.", "ABINIT, r²SCAN relaxation, 2 runs (2 atoms, 3 steps): 61 s (4×4×4 k-mesh) and 92 s (6×6×6 k-mesh) on 16 vCPUs (AMD EPYC).", "ABINIT, r²SCAN single point with band energies (2 atoms, 5×5×5 k-mesh, bands at 34 k-points): 40 s on 16 vCPUs (AMD EPYC).", "Together these used 61 vCPU-minutes."]}}